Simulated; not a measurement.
{"material": "amorphous C₆₁B₃₉ at 2.455 g/cm³", "family": "covalent amorphous films", "design": {"base": "B", "second": "C", "second_percent": 61, "third": null, "third_percent": 0, "fourth": null, "fourth_percent": 0, "packing": 81}, "nominal_atomic_percent": {"B": 39.0, "C": 61.0}, "method": "One cell of this glass, which learned potentials quenched from the melt and DFT then relaxed. One cell's values scatter about the glass's. Springs hindered gas molecules from forming while it was hot, and where there is Si they also hinder any O from bonding to C or H. The density is an input. So fast a quench leaves far more dangling bonds than a real film has, and the composition may really crystallise or unmix. VASP then calculated the cells in r²SCAN+rVV10 at one k-point, without spin. A cell counts as relaxed if no force is over 0.15 eV/Å. A learned potential proposes how the ions follow a strain or a field, and directions in which it slides are pinned. That can leave one cell's modulus a fifth too high. The moduli are Voigt's averages, an upper bound. Neighbours are counted within 0.4 Å of the sum of their covalent radii but not across four-membered rings, and their means are over the atoms other than hydrogen. The mean bond length averages each kind of bond's median, and leaves out bonds to hydrogen. The formation energy is from the elements' crystals and molecules, whose runs had their own cutoff and k-meshes, with no correction. The electrons' responses are plain r²SCAN's. The spectrum is of independent electrons on a finer mesh, with the empty bands raised by HSE06's shift. The index is at 633 nm, from ε∞ in a finite field, with that spectrum's dispersion. A defect's absorption can pull a cell's index below √ε∞.", "check_against_measurements": {"summary": "Against measurements on deposited films, at their measured densities, this method's mean error, and its root-mean-square error in a change, were: Young's modulus 15% high and 31% (9 cases, and 4 with no value); index 31% high and 76% (10 cases, and 7 with no value); dielectric constant κ 4% low and 23% (13 cases, and 1 with no value). Over amorphous materials of all sorts, they were 1% high and 2% for 50 bond lengths, and 1% high and 13% for 53 coordination numbers. The index did no better than predicting no change. No formation energy or thermal conductivity was compared.", "properties": {"Young's modulus": {"bar": "missed, with an error in a change of 31%, against a bar of 22% and 143% for predicting no change", "least_change_taken_as_resolved": "37%"}, "dielectric constant κ": {"bar": "missed, with an error in a change of 23%, against a bar of 15% and 40% for predicting no change", "least_change_taken_as_resolved": "27%"}, "mean bond length": {"bar": "missed, with an error in a change of 2.7% among films, against a bar of 2% and 22% for predicting no change", "least_change_taken_as_resolved": "4%"}, "mean coordination number": {"bar": "missed, with an error in a change of 13% (15% among films), against a bar of 10% and 69% for predicting no change", "least_change_taken_as_resolved": "17%"}}, "failed": {"refractive index": "an error in a change of 76%, against a bar of 3.5% and 18% for predicting no change"}}, "atoms_in_the_cell": {"B": 38, "C": 60}, "density_g_per_cm3": 2.455, "youngs_modulus_gpa": 307.238, "mean_coordination": 3.592, "mean_bond_length_angstrom": 1.555, "formation_energy_ev_per_atom": 0.42, "pressure_gpa": 5.215, "bulk_modulus_gpa": 235.619, "shear_modulus_gpa": 119.765, "hse06_gap_between_levels_at_gamma_ev": 0.61, "failures": ["It gave no response to a field. The electrons didn't reach self-consistency."], "structure_from_the_learned_potential": {"cubic_cell_side_angstrom": 9.147, "positions_angstrom": {"B": [[1.329, 6.095, 4.171], [2.875, 3.774, 7.643], [6.677, 2.526, 0.985], [5.346, 3.151, 7.39], [8.689, 7.675, 0.37], [4.46, 8.965, 8.292], [5.393, 0.337, 4.062], [8.055, 7.053, 7.283], [0.933, 5.501, 7.888], [4.487, 2.525, 5.465], [7.875, 5.236, 3.236], [4.006, 3.181, 3.486], [2.526, 5.4, 6.158], [7.727, 0.765, 3.328], [2.472, 0.917, 3.938], [0.505, 8.617, 3.929], [0.958, 8.002, 8.158], [5.434, 7.704, 2.224], [3.363, 6.765, 8.208], [8.024, 2.767, 8.844], [8.239, 0.045, 6.117], [3.677, 5.835, 2.498], [6.953, 5.013, 1.312], [0.715, 9.095, 1.92], [0.643, 3.387, 6.523], [4.596, 4.937, 4.853], [5.426, 3.772, 2.707], [3.26, 7.121, 4.157], [0.785, 7.406, 5.656], [2.23, 1.057, 6.342], [3.217, 8.091, 5.932], [2.407, 3.775, 3.176], [2.349, 2.452, 1.547], [5.671, 5.427, 8.733], [4.542, 1.127, 1.895], [5.101, 5.535, 7.06], [5.625, 0.748, 6.529], [6.554, 2.642, 4.592]], "C": [[4.406, 6.144, 3.935], [3.007, 8.109, 2.914], [0.34, 2.3, 8.987], [6.697, 6.297, 0.365], [9.008, 3.54, 1.749], [7.631, 4.507, 7.348], [1.839, 6.691, 8.449], [8.019, 6.446, 8.926], [5.744, 2.193, 2.203], [6.728, 8.807, 6.11], [3.155, 0.392, 5.29], [6.646, 7.536, 6.855], [7.724, 2.594, 5.624], [2.775, 2.285, 3.274], [6.761, 7.219, 4.031], [1.776, 9.012, 3.063], [1.057, 1.753, 7.931], [7.987, 6.568, 3.957], [6.395, 5.126, 2.717], [4.523, 8.908, 2.73], [4.577, 1.007, 5.341], [0.149, 7.062, 4.278], [3.237, 3.726, 1.071], [6.262, 7.65, 0.933], [3.391, 1.394, 0.893], [3.343, 0.816, 8.792], [3.949, 4.816, 6.215], [6.405, 8.43, 4.686], [2.904, 7.016, 1.834], [6.498, 1.658, 3.416], [6.839, 0.339, 0.064], [7.75, 3.681, 0.962], [2.271, 6.796, 5.434], [8.755, 1.53, 5.559], [4.15, 5.549, 8.75], [9.144, 4.426, 2.874], [5.87, 1.779, 7.64], [1.997, 7.16, 0.766], [3.988, 3.363, 6.654], [3.818, 4.326, 2.276], [0.98, 8.186, 0.677], [5.712, 6.452, 3.202], [2.327, 1.115, 7.861], [3.391, 4.311, 9.013], [6.194, 4.452, 7.614], [8.25, 3.584, 6.494], [0.833, 2.686, 1.112], [0.062, 8.119, 6.847], [1.6, 4.453, 7.009], [8.745, 0.606, 4.483], [8.341, 0.107, 2.113], [5.746, 8.683, 9.1], [8.51, 5.549, 7.927], [5.223, 3.572, 4.45], [1.24, 4.712, 3.492], [5.385, 7.01, 6.982], [4.129, 7.809, 7.226], [6.841, 1.691, 8.705], [0.848, 1.852, 6.364], [7.635, 8.624, 0.988]]}}, "structure_relaxed_by_dft": {"cubic_cell_side_angstrom": 9.147, "positions_angstrom": {"B": [[1.29, 6.085, 4.176], [2.883, 3.752, 7.637], [6.691, 2.515, 1.052], [5.418, 3.189, 7.35], [8.661, 7.625, 0.433], [4.438, 8.943, 8.312], [5.31, 0.255, 4.115], [8.115, 7.094, 7.371], [0.937, 5.493, 7.89], [4.46, 2.526, 5.45], [7.867, 5.236, 3.234], [4.018, 3.124, 3.423], [2.554, 5.439, 6.171], [7.731, 0.751, 3.365], [2.456, 0.906, 3.964], [0.429, 8.571, 3.825], [0.939, 8.0, 8.198], [5.439, 7.689, 2.217], [3.301, 6.728, 8.157], [8.0, 2.791, 8.85], [8.286, 9.138, 6.069], [3.65, 5.799, 2.481], [6.903, 5.036, 1.268], [0.71, 9.076, 1.949], [0.665, 3.446, 6.476], [4.619, 4.946, 4.848], [5.464, 3.774, 2.773], [3.245, 7.128, 4.143], [0.79, 7.432, 5.663], [2.23, 1.102, 6.358], [3.221, 8.077, 5.942], [2.374, 3.75, 3.205], [2.34, 2.45, 1.52], [5.596, 5.659, 8.457], [4.54, 1.092, 1.898], [5.316, 5.524, 6.72], [5.661, 0.771, 6.549], [6.548, 2.638, 4.601]], "C": [[4.373, 6.132, 3.922], [3.016, 8.096, 2.903], [0.315, 2.317, 8.975], [6.643, 6.254, 0.32], [9.021, 3.58, 1.726], [7.687, 4.531, 7.311], [1.802, 6.689, 8.454], [8.014, 6.426, 8.944], [5.728, 2.167, 2.221], [6.75, 8.811, 6.14], [3.13, 0.385, 5.318], [6.696, 7.559, 6.929], [7.756, 2.643, 5.57], [2.742, 2.289, 3.354], [6.716, 7.182, 4.095], [1.785, 9.002, 3.081], [1.086, 1.791, 7.943], [7.947, 6.538, 4.015], [6.378, 5.126, 2.694], [4.522, 8.888, 2.734], [4.581, 1.003, 5.369], [0.116, 7.041, 4.317], [3.282, 3.678, 1.066], [6.234, 7.615, 0.916], [3.381, 1.396, 0.94], [3.377, 0.861, 8.787], [3.96, 4.851, 6.229], [6.337, 8.386, 4.721], [2.901, 6.993, 1.801], [6.51, 1.636, 3.439], [6.844, 0.303, 0.106], [7.716, 3.682, 0.953], [2.267, 6.801, 5.424], [8.803, 1.62, 5.488], [4.086, 5.522, 8.752], [9.146, 4.454, 2.844], [5.896, 1.803, 7.686], [1.961, 7.155, 0.762], [4.019, 3.373, 6.652], [3.782, 4.298, 2.287], [0.965, 8.21, 0.678], [5.691, 6.449, 3.199], [2.383, 1.248, 7.863], [3.412, 4.283, 9.014], [6.229, 4.5, 7.436], [8.291, 3.638, 6.438], [0.826, 2.732, 1.091], [0.121, 8.17, 6.866], [1.638, 4.46, 7.0], [8.735, 0.579, 4.532], [8.355, 0.033, 2.211], [5.74, 8.661, 9.103], [8.542, 5.561, 7.908], [5.202, 3.563, 4.441], [1.241, 4.719, 3.51], [5.428, 6.977, 7.078], [4.116, 7.771, 7.253], [6.817, 1.659, 8.764], [0.865, 1.894, 6.347], [7.61, 8.587, 1.052]]}}, "run_times": ["melt and quenches on learned NEPs in LAMMPS, and an anneal on PET-MAD-S 1.6, 6 runs (98 to 102 atoms): 4,433 to 4,690 s each on 4 vCPUs (AMD EPYC).", "r²SCAN+rVV10 relaxation in VASP, 6 runs (98 to 102 atoms): 345 to 761 s each on 16 vCPUs (AMD EPYC, Intel Xeon).", "r²SCAN response to a field in VASP, 2 runs (98 to 102 atoms): 916 to 1,104 s each on 16 vCPUs (AMD EPYC).", "r²SCAN+rVV10 force constants in VASP, 2 runs (98 to 102 atoms): 448 to 621 s each on 16 vCPUs (AMD EPYC, Intel Xeon).", "r²SCAN+rVV10 elastic constants in VASP, 5 runs (98 to 102 atoms): 506 to 1,018 s each on 16 vCPUs (AMD EPYC).", "HSE06 levels in VASP, 4 runs (98 to 102 atoms): 45 to 81 s each on 16 vCPUs (AMD EPYC, Intel Xeon).", "r²SCAN optical spectrum in VASP, 4 runs (98 to 102 atoms): 149 to 247 s each on 16 vCPUs (Intel Xeon).", "r²SCAN response to a field in VASP, with no result, 2 runs: 3,179 to 3,628 s each on 16 vCPUs (AMD EPYC).", "r²SCAN+rVV10 elastic constants in VASP, with no result: 279 s on 16 vCPUs (AMD EPYC)."]}